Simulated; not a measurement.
{"formula": "ScPt2Ge", "space_group": "P6_3/mmc", "property": "relaxed structure and formation energy", "method": {"name": "r²SCAN", "program": "our DFT code", "known_error": "On alloys and other crystals with few anions or none in our tests, it missed measured formation enthalpies by 0.05 eV per atom and volumes by 1.5% on average. Its competing phases and elements may have used any of our builds. Put on one zero, their energies agreed within 0.13 meV per atom in nine of ten, but about one magnetic run in fifty ended in another state."}, "notes": ["A learned potential took the relaxation's first steps, and DFT finished it. No distortion of lower symmetry was looked for, except any that an order of spins or orbitals brings, so the crystal may be unstable against one.", "The values with spin–orbit coupling rest on a further run, with no atom moved. All the others leave it out. In our tests on six compounds, our DFT code and VASP differed by 0.01 eV per atom on average in the coupling's effect on the formation energy.", "The hull is built from a list of measured and predicted phases of these elements, in the same method. Most of those were relaxed by a learned potential and then loosely by DFT, which in a few left the potential's cell as it was.", "In our tests the cohesive energies of 22 transition metals missed by 0.4 eV per atom on average, and a compound carries its elements' errors in proportion.", "The states at the Fermi level are averaged over about 0.1 eV.", "The formation energy is relative to hcp Sc (ferromagnetic in r²SCAN, unlike the real metal; the moments lower that metal by about 40 meV per Sc atom), fcc Pt and diamond Ge."], "values": {"formation_energy_eV_per_atom": -1.016, "energy_above_hull_meV_per_atom": 29, "cohesive_energy_eV_per_atom": 5.83, "band_gap_eV": 0.0, "states_at_fermi_level_per_eV_per_atom": 0.33, "unenhanced_sommerfeld_coefficient_mJ_per_K2_per_mol_of_atoms": 0.78, "density_g_per_cm3": 12.38, "volume_Å3_per_atom": 17.02, "magnetic_order": "none", "formation_energy_with_spin_orbit_eV_per_atom": -0.993, "band_gap_with_spin_orbit_eV": 0.0, "states_at_fermi_level_with_spin_orbit_per_eV_per_atom": 0.33, "dimensions_of_bonding": 3, "is_polar": false, "nearest_neighbours_Å": {"Pt–Ge": 2.57, "Sc–Pt": 2.83}, "neighbours": {"Sc": "8 Pt (6 at 2.83 and 2 at 2.94 Å) and 6 Ge at 3.28 Å", "Pt": "3 Ge at 2.57 Å, 4 Pt (1 at 2.82 and 3 at 2.89 Å) and 4 Sc (3 at 2.83 and 1 at 2.94 Å)", "Ge": "6 Pt at 2.57 Å and 6 Sc at 3.28 Å"}, "lowest_mixture_of_other_formulas": [{"formula": "Sc2Pt3Ge2", "space_group": "Pbam", "share_of_atoms": 0.75, "formation_energy_eV_per_atom": -1.091, "structure_is_by_analogy": true}, {"formula": "ScPt5Ge", "space_group": "P4/mmm", "share_of_atoms": 0.25, "formation_energy_eV_per_atom": -0.874, "structure_is_from": "Alexandria"}], "energy_above_that_mixture_meV_per_atom": 22}, "structure": {"cell": {"a": 4.252, "c": 8.699}, "sites": [["Sc", "2c", "1/3", "2/3", 0.25], ["Pt", "4f", "1/3", "2/3", 0.5878], ["Ge", "2a", 0, 0, 0]], "relaxed_in": "r²SCAN", "before_relaxation": {"source": "a guess, made by putting other elements into a known structure and scaling its cell", "space_group": "P6_3/mmc", "cell": {"a": 4.269, "c": 8.631}, "sites": [["Sc", "2c", "1/3", "2/3", 0.25], ["Pt", "4f", "1/3", "2/3", 0.582], ["Ge", "2a", 0, 0, 0]]}}, "notes_on_the_results": {"notes": ["The crystal lies 29 meV per atom above another structure of this formula, one built by analogy with a form of ScPt₂Si, in space group Cmcm. That structure has a formation energy of −1.044 eV per atom and 16.6 Å³ per atom, and is listed with 8 atoms in its primitive cell. On its own mesh of k-points, that structure's gap is zero in r²SCAN.", "No lower state came from starting with parallel spins."]}, "run_times": {"relaxation_and_ground_state": ["The learned potential PET-MAD, first guess at the structure, which DFT may not use (8 atoms): 12 s on 4 vCPUs (Intel Xeon).", "Our DFT code, r²SCAN single point, 5 runs (8 atoms): from 7 s (256 k-points, light settings) to 14 s (864 k-points) on 4 vCPUs (AMD EPYC), summing to 49 s.", "Our DFT code, r²SCAN relaxation (8 atoms, 405 k-points, 4 steps): 13 s on 4 vCPUs (AMD EPYC).", "Our DFT code, r²SCAN single point with band energies (8 atoms, 405 k-points, bands at 158 k-points): 15 s on 4 vCPUs (AMD EPYC).", "Our DFT code, r²SCAN single point with density of states (8 atoms, 196 k-points, 1,568-point k-mesh for the density of states): 11 s on 4 vCPUs (AMD EPYC).", "Our DFT code, r²SCAN+SOC single point with density of states (8 atoms, 196 k-points, 1,568-point k-mesh for the density of states): 21 s on 16 vCPUs (AMD EPYC).", "Together these used 12 vCPU-minutes."]}}